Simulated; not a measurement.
{"formula": "Fe2WO6", "space_group": "Pbcn", "property": "effective masses", "method": {"name": "r²SCAN+U without spin–orbit coupling or phonons, as the bare bands' conductivity masses, averaged over each edge's carriers at 300 K", "program": "The DFT code and BoltzTraP2 26.3.1"}, "notes": ["A carrier's mass is the harmonic mean over directions.", "The distance to the next band is the least at one k-point, among the states within 0.1 eV of the edge.", "The moments are held in their order, which a real crystal may have lost at 300 K. Another order, even of nearly the same energy, can halve or double a heavy mass.", "Values are capped at 50 mₑ. A heavier mass is only rough, and the interpolation's noise can make it far too light.", "These masses can depend strongly on the U, and with the same U two codes differed by a quarter in one of our tests. Real carriers in such a crystal may hop as small polarons, which are left out.", "Coordinates of k are in the reciprocal axes of the conventional cell.", "The remaining notes are on the crystal's structure and ground state.", "In our tests on oxides, the gap in r²SCAN with a U missed measured ones by 0.5 eV on average, and was about as often too wide as too narrow.", "r²SCAN+U can choose the wrong magnetic order, or give one to a crystal that really has none."], "caution": "Some of these results are doubtful; see the notes after them.", "values": {"electron_mass_mₑ": 4.9, "electron_masses_by_direction_mₑ": {"along a": 3.0, "along c": 3.6, "along b": "over 50"}, "electron_density_of_states_mass_mₑ": 7.8, "effective_density_of_conduction_states_at_300_K_per_cm3": 5.4e+20, "conduction_bottom_at": "zone-boundary point k = (0, 0.5, 0)", "distance_to_the_next_conduction_band_of_its_spin_eV": 0.0, "hole_mass_mₑ": 3.1, "hole_masses_by_direction_mₑ": {"along a": 1.4, "along c": 4.6, "along b": 14}, "hole_density_of_states_mass_mₑ": 4.5, "effective_density_of_valence_states_at_300_K_per_cm3": 2.4e+20, "valence_top_at": "zone-boundary point k = (0, 0.5, 0)", "distance_to_the_next_valence_band_of_its_spin_eV": 0.0}, "structure": {"cell": {"a": 4.576, "b": 16.739, "c": 4.977}, "sites": [["Fe", "4c", 0, 0.0554, 0.25], ["Fe", "4c", 0, 0.7247, 0.25], ["W", "4c", 0, 0.3858, 0.25], ["O", "8d", 0.2237, 0.2975, 0.0829], ["O", "8d", 0.2269, 0.3739, 0.5689], ["O", "8d", 0.2379, 0.0412, 0.5952]], "relaxed_in": "r²SCAN+U (U = 2.5 eV on Fe and 3 eV on W)", "starting_structure": "a measured one from the Crystallography Open Database"}, "ground_state": {"method": "r²SCAN+U", "program": "dft", "energy_above_hull_meV_per_atom": 10, "magnetic_order": "antiferromagnetic"}, "notes_on_the_results": {"notes": ["Electrons, whose edge lies at the zone-boundary point k = (0, 0.5, 0): 2.96 mₑ along a, 3.65 along c and 1400 along b, with a harmonic mean of 4.90. Their density-of-states mass, with all bands and valleys, is 7.77 mₑ. At the edge's own wavevector, the next band of its spin lies 0.16 eV higher. Among the states within 0.1 eV of the edge, that vertical distance falls to zero."], "on_the_method": {"known_error": "We have no test on magnets or on bands as narrow as its electrons' and holes', whose masses depend strongly on the functional and the U, and whose real carriers often hop as small polarons."}}, "run_times": {"this_property": ["r²SCAN+U single point with band energies, 6 runs (36 atoms, 112 k-points, spin-polarised): from 52 s (bands at 54 k-points) to 3.1 min (bands at 320 k-points) on 16 vCPUs (AMD EPYC), summing to 14 min.", "BoltzTraP2, band interpolation and Boltzmann transport (36 atoms, 26 bands, 714 irreducible k-points): 28 s on 4 vCPUs (Intel Xeon).", "Together these used 3.8 vCPU-hours."]}}